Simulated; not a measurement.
{"material": "amorphous SiO₂/largely crystalline HfO₂ with an oxide layer of 75% Sr and 25% Sc", "family": "dipole layers between amorphous silica and largely crystalline hafnia", "design": {"dopant": "Sc", "codopant": "Sr", "share": 75}, "added_cations_1e14_per_cm2": {"Sc": 1.81, "Sr": 5.44}, "method": "Learned potentials made this structure. NEP89 quenched the two films, and PET-MAD relaxed them, and then, with every mass set to 25 u, melted the middle of the stack at 5000 K, held it at 3200 K for 4.5 ps, cooled it to 1400 K in 9 ps and then to 100 K, and relaxed it. r²SCAN at 500 eV (PAW, Γ point, dipole correction) then relaxed it for up to 12 steps, towards 0.12 eV/Å. Atoms tagged 0 stayed where the potentials put them, and those tagged 2 moved as one body. The undoped stacks' and crystalline oxides' values were calculated beforehand in the DFT code, with the same PAW files. A threshold shift is the vacuum step of a blank, which is the same stack with a layer of HfO₂, less this stack's.", "check_against_measurements": "This method missed its check: for six elements, differences between mean shifts were 0.32 V off, where 0.25 was allowed and predicting no change gives 0.44. That supports a large change's direction, and not its size. The other quantities are unchecked. Measured with Sc alone, in other stacks: −0.05 V for a whole film of its oxide, with fixed charge taken out (Adachi et al., ECS Transactions 11(4), 157, 2007). Measured with Sr alone, in other stacks: the most negative of five caps of unknown dose (Kirsch et al., Applied Physics Letters, 2008), whose shifts were 0.25 to 0.6 V in size (Sivasubramani et al., VLSI Symposium 2007).", "limits": "There is no silicon channel, gate metal or fixed charge, and the layer was put at the interface by hand. The potentials have no explicit long-range electrostatics. PET-MAD's energies favour large dipoles more than r²SCAN's do, so it probably exaggerates differences between layers. The slab's free faces can set its gap. The melt's height is fixed by an assumed volume for each oxide, which the added thickness mostly repeats.", "note": "This is one small glass. Its step scatters from glass to glass by 0.6 to 1.2 V, depending on the layer, so only the mean of many is a prediction. A state's shares are as the DFT code divides it among the atoms, and another division would give other shares.", "zero_of_the_shifts": "The blank only adds HfO₂ to HfO₂, which should shift nothing, yet its vacuum step lies 0.26 ± 0.05 V from that of the stack with no layer, for an unknown cause. So the zero of these shifts is unsure by about that much, and those from the blank were mostly more negative than the measured ones.", "threshold_shift_of_all_cells_V": {"mean": -0.955, "standard_error": 0.077, "cells": 127, "mean_from_the_stack_with_no_layer": -0.691}, "r2SCAN": {"vacuum_step_hafnia_less_silica_eV": -1.579, "slab_gap_eV": 3.856, "highest_filled_state_shares": {"O": 0.94, "Si": 0.05, "Hf": 0.0, "Sr": 0.01, "Sc": 0.0}, "lowest_empty_state_shares": {"O": 0.4, "Si": 0.0, "Hf": 0.6, "Sr": 0.0, "Sc": 0.0}, "threshold_shift_V": -0.102, "largest_force_left_eV_per_angstrom": 0.068, "dopants": {"Sc": {"effective_coordination_number": 4.54, "oxygen_bond_angstrom": 2.05, "share_of_its_oxygens_on_Si": 0.6, "share_of_its_oxygens_on_Hf": 0.5}, "Sr": {"effective_coordination_number": 5.2, "oxygen_bond_angstrom": 2.534, "share_of_its_oxygens_on_Si": 0.69, "share_of_its_oxygens_on_Hf": 0.38}}, "Si_O_Si_bridges": 39, "oxygens_on_one_Si": 18, "O_O_bonds": 0}, "structure_from_the_learned_potentials": {"cell_angstrom": [10.5, 10.5, 29.0], "elements": "O O Si O O Si O Si Si O O O Si O O O O O O O O O O Si O O O O O Si Si O Si Si O O O O Si O O O O Si Si O Si Si Si O O Si Si O Si O O O Si O O O Si O Si O O Si O O O Si O O Hf O O O Hf O Hf O O O O O O Hf O O Hf O O O O O Hf O Hf O Hf O Hf O Hf Hf O Hf Hf Hf O Hf O O Hf O O Hf O Hf O Hf O O O O O O O O Hf Hf O Hf O O O O Hf O Hf O O O O Sr Sr O O O O O Sr Sr O Sr Sc O Sr O Sc", "tags": "10111001000001111011110001100110010111100010001010000010110100100001101012122121121112211211112112221122221222212121212211221221111211122221121211111111111111111", "positions_angstrom": [[6.74, 7.554, 11.366], [4.267, 9.809, 8.788], [3.074, 4.158, 10.622], [3.712, 2.184, 13.542], [1.933, 3.89, 9.38], [1.011, 0.326, 6.741], [6.202, 9.382, 6.868], [7.625, 0.131, 12.125], [4.406, 6.244, 7.21], [1.91, 1.123, 5.639], [3.037, 5.492, 7.6], [6.726, 3.792, 5.18], [10.164, 8.204, 6.628], [1.001, 6.412, 10.091], [8.435, 0.562, 13.415], [2.482, 8.033, 14.751], [1.008, 2.076, 13.501], [7.624, 4.59, 7.598], [2.342, 0.43, 10.418], [3.31, 9.802, 13.029], [2.137, 3.82, 11.976], [4.232, 3.131, 10.524], [8.337, 10.475, 7.858], [10.288, 6.881, 9.17], [7.386, 8.302, 8.907], [3.418, 5.755, 10.571], [8.373, 9.605, 11.067], [5.408, 3.419, 7.462], [9.9, 5.67, 8.164], [5.57, 5.994, 16.526], [6.266, 8.14, 12.818], [10.489, 1.35, 7.446], [3.357, 1.663, 6.166], [2.377, 6.998, 10.694], [8.288, 2.269, 6.526], [2.554, 3.973, 14.757], [2.326, 7.399, 12.244], [3.973, 1.169, 16.256], [7.909, 8.161, 10.426], [9.252, 4.658, 5.676], [2.946, 2.609, 7.447], [0.332, 9.541, 6.015], [2.595, 8.308, 9.784], [2.288, 4.052, 7.775], [7.985, 3.82, 6.208], [8.599, 2.178, 9.162], [7.796, 2.718, 10.502], [4.647, 9.438, 7.247], [2.701, 9.857, 9.318], [0.233, 6.815, 5.993], [1.908, 10.267, 7.965], [6.268, 4.406, 8.451], [8.918, 1.454, 7.765], [4.84, 5.424, 5.844], [2.306, 3.047, 13.451], [10.433, 8.205, 8.242], [6.875, 5.677, 15.718], [6.746, 3.808, 9.888], [7.622, 9.087, 7.522], [9.149, 7.151, 10.299], [4.16, 0.255, 6.394], [5.475, 5.844, 8.418], [7.192, 2.398, 16.781], [4.175, 7.852, 7.0], [10.364, 5.351, 6.632], [8.543, 8.26, 6.469], [1.026, 4.237, 6.774], [3.232, 8.237, 13.337], [4.79, 7.638, 13.22], [4.233, 2.712, 5.25], [8.913, 3.163, 11.539], [5.255, 3.833, 5.865], [0.238, 4.41, 20.172], [6.6, 0.89, 23.76], [6.888, 2.7, 19.738], [6.603, 4.389, 23.77], [1.349, 0.888, 23.76], [0.34, 9.725, 18.087], [2.644, 9.63, 23.391], [8.3, 9.639, 18.117], [7.051, 6.216, 19.76], [9.37, 2.638, 22.0], [5.528, 0.948, 20.133], [8.41, 1.307, 16.616], [0.143, 2.662, 18.2], [9.042, 7.89, 23.812], [6.648, 6.136, 21.808], [4.12, 4.498, 18.57], [8.096, 1.064, 19.712], [6.645, 9.64, 21.803], [1.653, 6.239, 19.699], [0.264, 0.883, 20.128], [4.9, 7.459, 16.448], [8.408, 6.169, 18.222], [6.649, 2.646, 21.806], [0.259, 7.89, 20.049], [9.542, 4.507, 18.561], [1.397, 6.134, 21.808], [2.647, 2.634, 23.394], [6.601, 7.891, 23.761], [6.904, 9.706, 19.664], [8.087, 4.4, 20.068], [7.896, 9.636, 23.386], [4.117, 9.632, 22.0], [10.483, 0.888, 22.286], [7.897, 2.636, 23.39], [3.059, 9.58, 17.997], [7.897, 6.136, 23.393], [2.646, 6.131, 23.395], [10.482, 7.886, 22.287], [3.79, 7.884, 23.818], [4.22, 0.826, 18.236], [3.795, 4.382, 23.82], [2.762, 0.874, 19.769], [5.231, 7.884, 22.29], [2.806, 7.944, 19.92], [4.119, 6.134, 22.007], [9.585, 0.807, 18.368], [1.349, 7.883, 23.763], [10.486, 4.387, 22.291], [5.974, 2.096, 17.897], [1.674, 9.635, 19.653], [9.042, 0.884, 23.811], [9.368, 9.638, 21.995], [5.595, 9.685, 18.138], [3.79, 0.878, 23.813], [1.399, 2.644, 21.807], [5.528, 7.888, 20.07], [2.686, 4.449, 19.997], [3.093, 6.206, 18.167], [4.285, 7.995, 18.364], [5.236, 4.386, 22.294], [5.465, 4.243, 20.09], [1.648, 2.633, 19.681], [3.22, 2.749, 18.233], [4.122, 2.636, 22.007], [1.395, 9.635, 21.804], [9.045, 4.385, 23.814], [5.231, 0.884, 22.288], [8.055, 7.965, 19.907], [9.482, 7.938, 18.277], [1.352, 4.386, 23.768], [6.253, 9.811, 12.6], [9.37, 6.137, 22.004], [7.929, 3.448, 17.796], [0.607, 2.101, 10.787], [4.435, 0.958, 11.564], [6.515, 2.688, 15.371], [9.287, 7.936, 16.261], [7.024, 1.398, 11.196], [7.407, 7.855, 13.916], [9.831, 5.141, 14.9], [9.184, 2.912, 13.971], [1.556, 5.998, 15.652], [4.579, 4.66, 16.488], [7.564, 9.709, 15.557], [4.393, 2.869, 15.337], [0.406, 6.054, 18.076], [2.232, 0.037, 14.963], [5.736, 5.984, 18.224], [8.519, 6.515, 15.084]]}, "structure_after_r2SCAN": {"cell_angstrom": [10.5, 10.5, 29.0], "elements": "O O Si O O Si O Si Si O O O Si O O O O O O O O O O Si O O O O O Si Si O Si Si O O O O Si O O O O Si Si O Si Si Si O O Si Si O Si O O O Si O O O Si O Si O O Si O O O Si O O Hf O O O Hf O Hf O O O O O O Hf O O Hf O O O O O Hf O Hf O Hf O Hf O Hf Hf O Hf Hf Hf O Hf O O Hf O O Hf O Hf O Hf O O O O O O O O Hf Hf O Hf O O O O Hf O Hf O O O O Sr Sr O O O O O Sr Sr O Sr Sc O Sr O Sc", "tags": "10111001000001111011110001100110010111100010001010000010110100100001101012122121121112211211112112221122221222212121212211221221111211122221121211111111111111111", "positions_angstrom": [[6.738, 7.606, 11.374], [4.267, 9.809, 8.788], [3.004, 4.268, 10.578], [3.58, 2.46, 13.369], [1.886, 3.943, 9.348], [1.011, 0.326, 6.741], [6.202, 9.382, 6.868], [7.597, 0.202, 12.027], [4.406, 6.244, 7.21], [1.91, 1.123, 5.639], [3.037, 5.492, 7.6], [6.726, 3.792, 5.18], [10.164, 8.204, 6.628], [0.991, 6.457, 10.122], [8.381, 0.728, 13.297], [2.498, 8.288, 14.722], [0.881, 2.195, 13.386], [7.624, 4.59, 7.598], [2.359, 0.538, 10.373], [3.31, 9.974, 12.948], [1.964, 3.968, 11.848], [4.185, 3.267, 10.492], [8.337, 10.475, 7.858], [10.288, 6.881, 9.17], [7.386, 8.302, 8.907], [3.394, 5.852, 10.572], [8.369, 9.648, 11.027], [5.408, 3.419, 7.462], [9.9, 5.67, 8.164], [5.409, 6.538, 16.143], [6.257, 8.251, 12.797], [10.489, 1.35, 7.446], [3.357, 1.663, 6.166], [2.35, 7.082, 10.725], [8.288, 2.269, 6.526], [2.296, 4.212, 14.562], [2.301, 7.505, 12.275], [3.898, 1.668, 15.967], [7.911, 8.181, 10.422], [9.252, 4.658, 5.676], [2.946, 2.609, 7.447], [0.332, 9.541, 6.015], [2.547, 8.391, 9.824], [2.288, 4.052, 7.775], [7.985, 3.82, 6.208], [8.599, 2.178, 9.162], [7.789, 2.764, 10.472], [4.647, 9.438, 7.247], [2.708, 9.914, 9.32], [0.233, 6.815, 5.993], [1.908, 10.267, 7.965], [6.268, 4.406, 8.451], [8.918, 1.454, 7.765], [4.84, 5.424, 5.844], [2.132, 3.217, 13.308], [10.433, 8.205, 8.242], [6.675, 6.031, 15.377], [6.732, 3.844, 9.892], [7.622, 9.087, 7.522], [9.144, 7.16, 10.302], [4.16, 0.255, 6.394], [5.475, 5.844, 8.418], [7.025, 2.998, 16.404], [4.175, 7.852, 7.0], [10.364, 5.351, 6.632], [8.543, 8.26, 6.469], [1.026, 4.237, 6.774], [3.232, 8.422, 13.295], [4.767, 7.767, 13.181], [4.233, 2.712, 5.25], [8.891, 3.235, 11.507], [5.255, 3.833, 5.865], [0.144, 5.064, 19.65], [6.491, 1.553, 23.345], [6.83, 3.396, 19.331], [6.494, 5.052, 23.354], [1.24, 1.551, 23.345], [0.247, 10.394, 17.674], [2.535, 10.293, 22.976], [8.203, 10.273, 17.765], [6.97, 6.817, 19.321], [9.261, 3.3, 21.586], [5.417, 1.581, 19.734], [8.235, 1.894, 16.228], [0.036, 3.252, 17.752], [8.932, 8.552, 23.397], [6.539, 6.799, 21.393], [4.008, 5.096, 18.22], [7.968, 1.714, 19.318], [6.536, 10.302, 21.388], [1.553, 6.884, 19.325], [0.132, 1.537, 19.727], [4.971, 8.095, 16.121], [8.241, 6.856, 17.628], [6.54, 3.309, 21.391], [0.174, 8.591, 19.693], [9.486, 5.159, 17.844], [1.288, 6.797, 21.393], [2.538, 3.296, 22.979], [6.492, 8.554, 23.346], [6.806, 10.342, 19.274], [8.013, 5.086, 19.568], [7.787, 10.299, 22.971], [4.008, 10.295, 21.586], [10.374, 1.55, 21.871], [7.788, 3.298, 22.975], [2.948, 10.212, 17.618], [7.788, 6.799, 22.978], [2.536, 6.794, 22.98], [10.373, 8.549, 21.872], [3.681, 8.546, 23.403], [4.109, 1.461, 17.939], [3.686, 5.045, 23.405], [2.63, 1.531, 19.411], [5.122, 8.547, 21.875], [2.714, 8.601, 19.542], [4.01, 6.797, 21.592], [9.464, 1.449, 17.982], [1.239, 8.546, 23.348], [10.376, 5.05, 21.876], [5.79, 2.807, 17.526], [1.564, 10.286, 19.264], [8.932, 1.547, 23.396], [9.259, 10.301, 21.58], [5.497, 10.329, 17.752], [3.68, 1.541, 23.398], [1.29, 3.306, 21.392], [5.433, 8.517, 19.642], [2.605, 5.091, 19.638], [3.005, 6.836, 17.808], [4.182, 8.638, 17.986], [5.127, 5.049, 21.879], [5.365, 4.874, 19.725], [1.49, 3.307, 19.267], [3.056, 3.386, 17.822], [4.012, 3.299, 21.592], [1.286, 10.297, 21.389], [8.936, 5.048, 23.399], [5.122, 1.547, 21.873], [7.969, 8.555, 19.504], [9.424, 8.588, 17.928], [1.243, 5.049, 23.353], [6.218, 9.916, 12.515], [9.26, 6.799, 21.589], [7.784, 4.033, 17.41], [0.552, 2.144, 10.698], [4.422, 1.119, 11.516], [6.36, 3.217, 14.976], [9.245, 8.593, 15.93], [6.991, 1.447, 11.1], [7.407, 8.088, 13.898], [9.674, 5.353, 15.746], [9.085, 3.005, 13.905], [1.658, 6.288, 15.582], [4.277, 5.324, 16.071], [7.34, 10.13, 15.343], [4.243, 3.362, 15.064], [0.312, 6.858, 17.732], [2.2, 0.267, 14.902], [5.622, 6.474, 17.824], [8.425, 6.891, 15.336]]}, "run_times": ["melt and quench of 2 cells with the learned potential PET-MAD, 64 runs (161 atoms): 1,983 to 5,101 s each on 4 vCPUs (AMD EPYC, Intel Xeon).", "r²SCAN relaxation, 127 runs (161 atoms): 94 to 748 s each on 16 vCPUs (AMD EPYC, Intel Xeon).", "HSE06 single point, 4 runs (161 atoms): 388 to 964 s each on 16 vCPUs (AMD EPYC, Intel Xeon)."]}